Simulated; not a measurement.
{"step": "SiHI2* → SiI2* + H*", "face": "ScSi(010)", "about": "Part of a network of reactions for the thermal atomic layer deposition of ScSi on itself. The slab was cut from the crystal at rev-vdW-DF2's lattice (a = 3.975, b = 9.870, c = 3.658 Å), and is 7.6 Å thick, with its lowest 50% of atoms held and Sc and Si outermost. In rev-vdW-DF2 it had the lowest surface energy of 26 endings of 9 low-index faces that aren't polar, each in its smallest cell, at chemical potentials midway between those of the film's equilibria with its two neighbouring solids. In rev-vdW-DF2's tests of this slab with Cl, CO and an adatom, a finer k-mesh than the energies' moved an energy of adsorption by up to 0.01 eV (0.6%), a wider cell (where the site was the same) by 0.007 eV (0.3%), and more held layers by 0.02 eV (1.1%), where the percentages are of those energies' mean size. Its low work function can bring the program's warning of density in the vacuum, but 7.5 Å more vacuum moved the energies of HN(CH₃)₂, CH₃ and Br by at most 0.001 eV (0.1% of their binding).", "method": "Plane-wave PAW DFT in our DFT code. rev-vdW-DF2 made the structures and vibrations, from starts that learned potentials proposed, and r²SCAN+rVV10, optB88-vdW and RPBE are single points on those structures. optB88-vdW is close kin to rev-vdW-DF2, so their agreement shows little, and RPBE has no dispersion, so it binds large fragments too weakly. A star marks what is adsorbed. Each fragment is alone in its cell on a clean face, where a film that grows is crowded and rough. Energies are electronic, with no zero-point energy unless they say so. The slab is Sc32Si32, with its lowest 32 atoms held, in a cell of 1.16 nm² by 25 Å, with a dipole correction. Its k-mesh is 2×2 shifted for structures and 3×3 for energies, which are extrapolated from a Gaussian smearing of 0.2 eV. Each energy had a search for lower electronic states. rev-vdW-DF2's also tested for a magnet, and the other methods have spin only where it found one. Wavenumbers are with the slab held still, so by the reduced mass the stretch of a bond to one of its atoms is too low, by up to about half where that atom is much the lighter. Reactants and products are each at their lowest found, and apart, from runs that aren't among those timed here. Atoms count as bonded within 1.22 times the sum of their covalent radii plus 0.1 Å, and hollows of different stacking aren't told apart.", "search": "The learned potential PET-MAD began 36 scans and 80 guesses with the bonds half made, and refined the lowest. Another learned potential climbed from 32 copies of the lowest tops. DFT tried 4 of the lowest paths, and a lower one may exist. Moves between sites and conformers are taken to be faster than the step. One calculator jumped between all these structures, which is the likely cause of any warning on its trajectory's energy.", "known_errors": ["Against 15 barriers of small molecules on Ru, Rh, Ir and NiAl, derived from measurements (three are those of functionals that match molecular beams, one of them RPBE), the mean absolute error was 0.41 eV (46% of the mean size) in rev-vdW-DF2, 0.50 (55%) in r²SCAN+rVV10, 0.35 (39%) in optB88-vdW and 0.16 (18%) in RPBE. On average rev-vdW-DF2 put the 7 from the gas 0.56 eV (77%) too low, the 5 splittings on the surface 0.29 eV (31%) too low and the 3 recombinations 0.28 eV (22%) too high. In rev-vdW-DF2, 29 differences between them of over 0.2 eV (0.87 on average) were 58% off, and 86% had the right sign. So rev-vdW-DF2 missed our pass mark (0.2 eV and 25%, with differences under 50% off and 85% right in sign). RPBE met it. Trends between faces are barely tested. No measured case had a halogen, a precursor or a large ligand, or was on Mo or a silicide.", "A random 162 steps were searched again on PET-MAD alone, about three times as hard and from another seed. In rev-vdW-DF2 its top was over 0.1 eV lower (about 14% of a typical barrier) in 24, and that much higher in 11. Only 10 of the lower ones were converged saddles that lead to the products, and those were at most 0.5 eV lower.", "As a test of the program alone, VASP made r²SCAN+rVV10 single points on the same structures for 1099 steps of smaller fragments without spin. Its barriers differed from our DFT code's by a mean 0.004 eV (0.6% of their mean size), and by at most 0.03."], "outcome": "On the lowest proposed path DFT couldn't converge this step's saddle, so the barrier is only an estimate, which may be too high or too low. The top is no stationary point: DFT relaxed it with its reacting coordinates held where PET-MAD's path was highest, and with springs on any other bond within the adsorbate that was about to part. ", "in_rev-vdW-DF2": {"apart": {"SiHI2*": "I to 1 Sc; Si to 1 Sc; I to 2 Sc", "H*": "H to 2 Sc"}, "at_the_top": {"bonds_to_the_slab_Å": {"I1–Sc(s)": [3.01, 3.02], "Si2–Si(s)": [2.45], "Si2–Sc(s)": [2.8, 2.89], "H3–Sc(s)": [1.92], "I4–Sc(s)": [2.86]}, "own_bonds_Å": {"I1–Si2": 3.0, "Si2–I4": 3.02}, "bader_charge_e": -1.65, "bader_charges_e": {"I1": -0.58, "Si2": 0.04, "H3": -0.52, "I4": -0.6}, "work_function_eV": {"clean": 2.93, "with_it": 4.24}, "d_band_centre_of_the_bonded_atoms_when_clean_eV": 1.38, "largest_move_of_a_slab_atom_Å": 0.17, "wavenumbers_cm-1": "547i 16i 31 38 53 89 100 137 158 214 284 1253"}}, "notes": ["SiI2* has no energy, as it relaxed to SiI* + I*.", "Past the top further bonds part, to give H* + 2 I* + Si*, so the path doesn't end at the equation's products, and any backward rate follows only from detailed balance."], "run_times": ["a search for a fragment's poses with the learned potential PET-MAD (68 atoms): 1,090 s on 16 vCPUs (Intel Xeon).", "a search for a step's saddles with the learned potential PET-MAD (68 atoms): 2,863 s on 16 vCPUs (Intel Xeon).", "rev-vdW-DF2 search for a saddle and its ends in our DFT code, with the learned potential PET-MAD choosing the steps (68 atoms): 2,898 s on 16 vCPUs (AMD EPYC).", "rev-vdW-DF2 relaxation of a slab in our DFT code (64 atoms): 66 s on 16 vCPUs (Intel Xeon).", "rev-vdW-DF2 single point on a slab in our DFT code, with a search for lower electronic states, 3 runs (64 to 68 atoms): 26 to 279 s each on 16 vCPUs (AMD EPYC, Intel Xeon).", "r²SCAN+rVV10 single point on a slab in our DFT code, with a search for lower electronic states, 2 runs (64 to 68 atoms): 99 to 213 s each on 16 vCPUs (AMD EPYC, Intel Xeon).", "optB88-vdW single point on a slab in our DFT code, with a search for lower electronic states, 2 runs (64 to 68 atoms): 34 to 52 s each on 16 vCPUs (AMD EPYC).", "RPBE single point on a slab in our DFT code, with a search for lower electronic states, 2 runs (64 to 68 atoms): 48 to 70 s each on 16 vCPUs (Intel Xeon).", "searches for saddles and their ends with a learned potential, and not DFT (68 atoms): 15 s on one shared H100.", "rev-vdW-DF2 force constants of an adsorbate by finite differences in our DFT code (68 atoms): 572 s on 16 vCPUs (Intel Xeon)."]}